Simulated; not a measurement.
{"formula": "Hg3BeTe4", "space_group": "I-42m", "property": "point defect", "of": {"defect": "Te vacancy"}, "method": {"name": "HSE06 supercell at one k-point, with the atoms held where r²SCAN+rVV10 left them after a search in PBEsol, and corrected for its size", "program": "VASP 6.6.1, with our DFT code for the band gap and the permittivities, and pydefect 0.10.1 for the correction", "known_error": "Seven anion vacancies' levels were 0.5 eV from measured ones on average."}, "notes": ["Charges from +2 to −4 were calculated, in a supercell of 48 atoms whose images lie 11.8 Å apart. There, at one mean-value k-point, away from Γ, VASP relaxed 22 defect structures with PBEsol, and then, with r²SCAN+rVV10, the best at each charge that the defect held. A relaxation stops, often at its first step in the second functional, once it is predicted to gain under 4 meV more in the first or 8 meV in the second, and that gain is counted. One that runs out of steps may have up to 50 meV left. The size correction (after Kumagai and Oba) uses a static permittivity taken as 17.2 to 18.2 by axis. In our DFT code's perturbation theory with r²SCAN a polar vibration is too near zero in frequency to fix the permittivity, and that vibration is taken as real and very soft. That functional gives this crystal a direct gap of only 0.47 eV, so the permittivity is a rough one, from a coarse k-mesh that avoids the points of high symmetry.", "The remaining notes are on the crystal's structure and ground state.", "The ground state's two gaps alone don't show whether spin–orbit coupling has inverted the bands.", "With spin–orbit coupling a gap in r²SCAN+rVV10 is usually too narrow, unless the bands are inverted, so it needn't be nearer the real one than the gap without."], "caution": "Some of these results are doubtful; see the notes after them.", "structure": {"cell": {"a": 6.3, "c": 12.514}, "sites": [["Hg", "2a", 0, 0, 0], ["Hg", "4d", 0, 0.5, 0.25], ["Be", "2b", 0, 0, 0.5], ["Te", "8i", 0.2239, 0.2239, 0.3861]], "relaxed_in": "r²SCAN+rVV10", "starting_structure": "a calculated one from the Alexandria database"}, "values": {"host_band_gap_eV": 0.87, "stable_charges": [2, 0], "transition_levels": [{"charges": "+2/0", "above_valence_band_eV": 0.47, "below_conduction_band_eV": 0.4}]}, "ground_state": {"method": "r²SCAN+rVV10", "program": "our DFT code", "energy_above_hull_meV_per_atom": 14, "magnetic_order": "none"}, "notes_on_the_results": {"notes": ["VASP then ran HSE06 on four of the defect's structures and on the perfect cell, with the atoms held. Those are the states that were stable in r²SCAN or might become so, and the hybrid hasn't tested any other charge. The valence-band top is the perfect cell's highest level, moved by r²SCAN's step from its k-point to the true top, and the gap of 0.9 eV is HSE06's by our DFT code. These values leave out spin–orbit coupling, which narrows the ground state's gap by 0.25 eV.", "As the Fermi level rises through the gap, the defect's charge goes from +2 to 0. (+2/0) lies 0.47 eV above the valence-band top and 0.40 eV below the conduction-band bottom. It takes more than one electron at once (negative U), and there the charge +1 lies 0.39 eV higher by a hydrogen-like estimate. No negative state was found to be stable in the gap (though the crossing (0/−2) lies only 0.04 eV inside the conduction band).", "Counting from the valence-band top, the study from r²SCAN+rVV10's energies, in the same gap, has (+2/0) at 0.18 eV; (0/−2) at 0.69 eV.", "At a charge of +2, its nearest Be (at first 2.45 Å away) moves about 0.6 Å outwards, and its 3 nearest Hg (at first 2.81 to 2.84 Å away) move about 0.65 Å outwards. At a charge of 0, one Hg atom nearby moves 2.2 Å, into the empty site, and then has 1 Hg at 3.06 Å, 1 Be at 3.33 Å and 1 Te at 3.72 Å.", "At a charge of 0 it has in effect become Hg on Te's site beside a vacancy of Hg. No barrier to that change was calculated, so a plain vacancy may persist, with other levels. Only the nearest neighbours are listed, so longer bonds may be left out.", "The remaining notes are on the crystal's structure and ground state.", "In r²SCAN+rVV10, a gap as narrow as this crystal's is often half the real one, or less."]}, "run_times": {"this_property": ["Our DFT code, r²SCAN single point, 2 runs (8 atoms): 12 s (147 k-points) and 16 s (36 k-points) on 4 vCPUs.", "Our DFT code, r²SCAN single point with band energies, 2 runs (8 atoms, 5×5×5 k-mesh): 13 s (bands at 3 k-points) and 28 s (bands at 61 k-points) on 4 vCPUs (AMD EPYC).", "Our DFT code, HSE06 single point with band energies (8 atoms, 75 k-points, bands at 1 k-point): 71 s on 16 vCPUs (Intel Xeon).", "Our DFT code, r²SCAN single point with band energies (8 atoms, 75 k-points, bands at 4 k-points): 10 s on 4 vCPUs (Intel Xeon).", "Our DFT code, r²SCAN DFPT permittivity and Born charges with their ground state (8 atoms, 32 k-points): 6.8 min on 4 vCPUs (Intel Xeon).", "Our DFT code, r²SCAN DFPT Γ-point phonons with their ground state (8 atoms, 32 k-points): 15 min on 4 vCPUs (Intel Xeon).", "pydefect, finite-size charge corrections, 29 runs: 1 to 4 s each on 4 vCPUs, summing to 77 s.", "Its runs, timed or not, include those on the perfect crystal, and the semilocal search for the defect's structures."]}}